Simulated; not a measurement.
{"formula": "BaSrCuSi3", "space_group": "Fmmm", "property": "plasma frequency and Fermi velocity", "method": {"name": "r²SCAN", "program": "The DFT code and BoltzTraP2 26.3.1", "known_error": "In our tests on 28 metals, its plasma frequencies missed the measured ones by 13% in the median and were mostly too high, most of all in the magnets Fe and FeSn, at 1.7 and 2.6 times the measured."}, "notes": ["BoltzTraP2 interpolated the bands from 861 irreducible k-points. The sums over the Fermi surface are at 300 K, without spin–orbit coupling. The plasma frequency is Drude's, unscreened. All electrons are taken to have one mean free path λ, which isn't calculated. Correlations that make electrons heavier are left out."], "structure": {"cell": {"a": 8.305, "b": 9.745, "c": 14.239}, "sites": [["Ba", "8h", 0, 0.2459, 0], ["Sr", "8f", 0.25, 0.25, 0.25], ["Cu", "8i", 0, 0, 0.3326], ["Si", "8i", 0, 0, 0.1691], ["Si", "16n", 0.2484, 0, 0.4148]], "relaxed_in": "r²SCAN", "starting_structure": "a calculated one from the Open Quantum Materials Database"}, "values": {"plasma_frequency_eV": 1.62, "rms_fermi_velocity_1e5_m_per_s": 4.07, "resistivity_times_mean_free_path_1e-16_ohm_m2": 78.3, "lowest_plasma_frequency_eV": 1.2, "highest_plasma_frequency_eV": 1.87, "resistivity_times_mean_free_path_along_best_axis_1e-16_ohm_m2": 58.5, "resistivity_times_mean_free_path_along_worst_axis_1e-16_ohm_m2": 138}, "ground_state": {"method": "r²SCAN", "program": "dft", "energy_above_hull_meV_per_atom": 4, "magnetic_order": "none"}, "notes_on_the_results": {"notes": ["The plasma frequency is 1.87 eV along c, 1.70 along a and 1.20 along b, with a root mean square of 1.62. On their own k-mesh, these sums have 0.15 states per eV and atom at the Fermi level.", "The resistivity times λ is 58.5 × 10⁻¹⁶ Ω m² along c, 71.7 along a and 138 along b, with a harmonic mean of 78.3."]}, "run_times": {"this_property": ["r²SCAN single point with band energies, 7 runs (12 atoms, 189 k-points): from 10 s (bands at 58 k-points) to 37 s (bands at 365 k-points) on 16 vCPUs (AMD EPYC), summing to 2.8 min.", "BoltzTraP2, band interpolation and Boltzmann transport, 4 runs (12 atoms, 5 bands): from 3 s (58 irreducible k-points) to 6 s (861 irreducible k-points) on 4 vCPUs (AMD EPYC), summing to 16 s.", "Together these used 45 vCPU-minutes."]}}